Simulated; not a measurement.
{"formula": "Zn5Al", "space_group": "Cmmm", "property": "electric field gradients and quadrupole couplings", "method": {"name": "r²SCAN", "program": "dft", "known_error": "In our tests on 74 crystals, 83 quadrupole couplings of various elements lay typically 10% from the measured ones, and within 25% four times in five, though small ones can be far off."}, "notes": ["The gradients are for atoms at rest. Vzz is the tensor's principal value of largest size. A coupling is the size of eQVzz/h, for the isotope's tabulated quadrupole moment Q (Stone, IAEA, INDC(NDS)-0833, 2021). A site's number counts its element's sites in the structure's order."], "caution": "Some of these results are doubtful; see the notes after them.", "values": {"sites": {"Zn1": {"Vzz_1e21_V_per_m2": 0.84, "asymmetry": 0.03, "isotope": "67Zn", "quadrupole_coupling_size_MHz": 2.49, "highest_NQR_line_MHz": 0.747}, "Zn2": {"Vzz_1e21_V_per_m2": 0.39, "asymmetry": 0.29, "isotope": "67Zn", "quadrupole_coupling_size_MHz": 1.15, "highest_NQR_line_MHz": 0.34}, "Zn3": {"Vzz_1e21_V_per_m2": 0.36, "asymmetry": 0.08, "isotope": "67Zn", "quadrupole_coupling_size_MHz": 1.07, "highest_NQR_line_MHz": 0.321}, "Al": {"Vzz_1e21_V_per_m2": 0.02}}}, "structure": {"cell": {"a": 3.884, "b": 11.686, "c": 3.885}, "sites": [["Zn", "2a", 0, 0, 0], ["Zn", "4i", 0, 0.3325, 0], ["Zn", "4j", 0, 0.1675, 0.5], ["Al", "2c", 0.5, 0, 0.5]], "relaxed_in": "r²SCAN", "starting_structure": "a calculated one from the Alexandria database"}, "ground_state": {"method": "r²SCAN", "program": "dft", "energy_above_hull_meV_per_atom": 37, "magnetic_order": "none"}, "notes_on_the_results": {"notes": ["At Al, a coarser mesh of k-points changes the gradient by 130%.", "By Löwdin's projections, Al's p orbital along the axis of Vzz holds 1.14 electrons, and the two across it 1.10 each on average. These counts move charge from anions to cations, so they compare only between sites with like neighbours, and to about 0.03 electron. In our tests an imbalance of under 0.2 electron followed the gradient poorly.", "At Zn1, Zn2 and Zn3, a coarser mesh of k-points may change the gradient by up to a quarter, or by 0.04 × 10²¹ V/m² where it is small.", "At Al the asymmetry comes out as 0.93, with Vzz along b, and 27Al's coupling and highest NQR line as 0.055 and 0.015 MHz. Only Vzz is given as a value, and it shows only that the gradient is near zero, since in a metal so small a one may be mostly the k-mesh's noise.", "Where the asymmetry is near 1, Vzz's sign and axis say little."]}, "run_times": {"this_property": ["r²SCAN single point with electric field gradients (6 atoms, 4,500 k-points): 20 s on 16 vCPUs (Intel Xeon).", "r²SCAN single point with electric field gradients (6 atoms, 2,112 k-points): 46 s on 4 vCPUs (Intel Xeon).", "r²SCAN single point (6 atoms, 972 k-points): 23 s on 4 vCPUs (Intel Xeon).", "Together these used 9.9 vCPU-minutes."]}}